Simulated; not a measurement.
{"formula": "Y3Ru3Ga", "space_group": "Cmcm", "property": "Bader charges", "method": {"name": "r²SCAN, with Bader's analysis of the density", "program": "our DFT code", "known_error": "In our tests on over 100 crystals, our DFT code's and VASP's mean charges of an element differed by 0.01 e in the median, and by about 0.3 e at most, in perchlorates, where our DFT code's match a calculation with all the electrons."}, "notes": ["Sites are numbered by element in the order of the structure's list, and are given only where an element's atoms differ by 0.05 e or more.", "A Bader charge is not an oxidation state: in a salt it's usually smaller, and in an alloy it also counts how the atoms share the space.", "Our own script averages the atoms' charges, and gives any maximum of the density on a bond between two like atoms of a non-metal or metalloid to those atoms.", "Electrons between the atoms, as in an electride, count as an atom's unless the density has a maximum there."], "values": {"mean_charges_e": {"Y": 1.57, "Ru": -1.48, "Ga": -0.27}, "charges_of_unlike_sites_e": {"Ru1": -1.68, "Ru2": -1.38}, "mean_basin_volumes_Å3": {"Y": 16.1, "Ru": 25.6, "Ga": 19.1}}, "structure": {"cell": {"a": 4.216, "b": 10.301, "c": 13.307}, "sites": [["Y", "4c", 0, 0.0077, 0.25], ["Y", "8f", 0, 0.2973, 0.1046], ["Ru", "4c", 0, 0.7102, 0.25], ["Ru", "8f", 0, 0.4152, 0.594], ["Ga", "4a", 0, 0, 0]], "relaxed_in": "r²SCAN", "starting_structure": "a calculated one from the Alexandria database"}, "ground_state": {"method": "r²SCAN", "program": "our DFT code", "energy_above_hull_meV_per_atom": 15, "magnetic_order": "none"}, "run_times": {"this_property": ["Our DFT code, r²SCAN single point with Bader charges (14 atoms, 324 k-points): 20 s on 16 vCPUs (AMD EPYC)."]}}